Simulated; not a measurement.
{"about": "The threshold displacement energy is the least kinetic energy that one atom of a crystal has to be given for a defect to be left behind. It decides which ions and electrons damage the crystal in plasma etching, ion implantation and electron microscopy, and it depends strongly on the direction of the kick.", "case": "O, bonded to 2 Si, in SiO2 (α-quartz structure), kicked in one direction (about 3° off the line of one of its bonds, away from that neighbour, 43° from pointing at a bonded neighbour)", "series": ["Displacing O, bonded to 2 Si, in SiO2 (α-quartz structure), as the kick's direction (indexed in hexagonal axes) changes", "Displacing an atom X, bonded to 2 A, in crystals AX2 of the α-quartz structure, with the kick's direction fixed (about 3° off the line of one of its bonds, away from that neighbour, 43° from pointing at a bonded neighbour), as the crystal changes"], "method": "Born–Oppenheimer molecular dynamics in r²SCAN, in VASP (plane waves to 400 eV, the PAW files Si_GW, O_GW_new, the Γ point alone, no spin, and Gaussian smearing of 0.1 eV), in a cell of 180 atoms at the lattice constants of r²SCAN. One atom of the relaxed crystal is given the kick, and our own velocity Verlet integrator moves the atoms on VASP's forces. Friction on the half of the atoms that lie farthest from the kick stands in for the rest of the crystal. A trajectory ends once every atom is back on a site of its own element, though not necessarily its first one, or once the damage has stopped changing. What is left is then relaxed, and counts as damage if an atom is still out of place and the cell lies over 0.5 eV above the perfect one. The kick is raised in strides of 20%, or more while no atom gets far, and the first stride that leaves damage is halved. Where an atom first went over 1.8 bonds and came back, at under two thirds of the threshold, the kicks 9.5% on either side are tried too. In this direction the damage was watched three times as long as in others, since that of one kick had healed, or seemed to change, after the usual time.", "limits": "The nuclei are classical and start at rest, with no thermal or zero-point motion, which would blur the threshold. The electrons stay in their lowest state without spin, so excited states and doping play no part. The cell as a whole is neutral, though a vacancy and an interstitial in it can take opposite charges. Damage counts as lasting if it's still there at the end, however small the barrier to its healing, so much of it may not survive at room temperature. A stronger kick doesn't always leave more damage, and a narrow window of damage can be missed between the kicks that were tried, or below them.", "tests_of_the_method": "The cell's size, the friction and the rules for ending a trajectory were tested without DFT, on 180 thresholds in eight classical models of Si, diamond, SiC, GaN, CdTe, quartz and MgO, against longer runs in cells of about 4,000 atoms with no friction, and with the damage relaxed in both. Of the thresholds for any damage, 60% were the same and 86% within 20%, but 8% differed by over a factor of 1.5, and those for a vacancy and an interstitial did about as well. In the same models a search in steps of 9.5% found a lower window of damage in a tenth of the cases, a median 30% lower. The PAW files' errors at short range are from two free atoms' energy in r²SCAN, in VASP at 400 eV, less that with all electrons, in PySCF. Of 24 relaxed vacancy–interstitial pairs that were drawn at random (in Al2O3, AlN, GaAs, Ge, MgO, Si3N4, SiC, SiGe, SiO2), and run for 0.5 ps at about 250 K, 24 lasted. ", "lab_check": "In oxides this method missed its check against measurements. It sets r²SCAN's least threshold for a vacancy and an interstitial, over 10 to 16 directions, against one study's least threshold for each atom, as measured by irradiation with electrons: Al in Al2O3, 16.4 against 18 eV (−9%, Radiation Effects 74, 181 (1983)); O in Al2O3, 21.6 against 76 eV (−72%, Radiation Effects 74, 181 (1983)); O in MgO, 19.7 against 49 eV (−60%, J. Chem. Phys. 90, 807 (1989)). Other measurements for O in Al2O3 run from 40 to 90 eV. The median error is 60%, against a pass mark of 25%. Of the 3 pairs whose measured values differ by a factor of 1.5 or more, 3 are in the right order, against a mark of 80%, and the error in their log ratios is 81% of those ratios' size, against a mark of 50%. That is 3 of the 6 atoms that were planned, and the rest were left out for their cost and their little use in chips. Our damage may be among any element and has to last only a picosecond or less, whereas a measurement is put down to one element, and sees only defects that last far longer. The cause of the miss isn't known. These lowest pairs were each run for 0.5 ps at about 280 K and at 890 K. That of O in Al2O3 healed in one of its two runs, but the next lowest, at 23.7 eV, lasted, as did the other two.", "crystal_in_r²SCAN": {"name": "SiO2 (α-quartz structure)", "axes_in_which_directions_are_indexed_Å": {"a": [4.908, 0.0, 0.0], "b": [-2.454, 4.25, 0.0], "c": [0.0, 0.0, 5.402]}, "volume_per_atom_Å³": 12.52, "masses_Da": {"Si": 28.08, "O": 16.0}, "shortest_distance_between_the_supercell's_images_Å": 14.1, "the_struck_atom's_bonds_Å": {"Si": [1.62, 1.62]}, "the_struck_atom's_Bader_charge": -1.61, "mean_Bader_charges": {"Si": 3.23, "O": -1.62}}, "direction": {"name": "about 3° off the line of one of its bonds, away from that neighbour, 43° from pointing at a bonded neighbour", "unit_vector": [-0.61, -0.721, -0.328], "atoms_near_its_line": [{"element": "Si", "ahead_Å": 1.21, "aside_Å": 1.07}, {"element": "O", "ahead_Å": 2.34, "aside_Å": 1.2}]}, "threshold_displacement_energy_in_r²SCAN": {"for_any_lasting_damage": {"eV": 19.7, "between_eV": [18.8, 20.6]}, "for_a_vacancy_and_an_interstitial": {"eV": 19.7, "between_eV": [18.8, 20.6]}, "about": "Each is the middle of the two kicks that it lies between. The second needs an empty site: one that is left over when as many sites as possible are each given an atom of their own, within 0.8 of their shortest bond, or 0.65 for an atom of another element that has a nearer site. In this open network, an atom with up to four neighbours also fills its first site while it keeps half of them, and has no bond to its own element. And a left-over site with up to four neighbours counts as empty only if the changes in all the atoms' coordination numbers, taken without sign and with 2 more for each bond between anions, add up to more than its own number of neighbours. Otherwise the network is taken to have only switched bonds. The second is usually sought up to three times the first, or 153 eV. The first also counts switched bonds and swapped atoms, if they cost over 0.5 eV. Either counts damage among any of the crystal's elements, and not only the struck one."}, "kicks_tried_in_r²SCAN": [{"kick_eV": 11.9, "outcome": "no damage: the crystal healed", "farthest_move_of_the_struck_atom_Å": 1.43, "most_kinetic_energy_of_another_atom_eV": 1.8, "fs": 91, "steps": 46, "drift_in_energy_as_percent_of_the_kick": 2.2}, {"kick_eV": 14.3, "outcome": "no damage: the crystal healed", "farthest_move_of_the_struck_atom_Å": 1.75, "most_kinetic_energy_of_another_atom_eV": 2.1, "fs": 169, "steps": 70, "drift_in_energy_as_percent_of_the_kick": 2.8}, {"kick_eV": 17.2, "outcome": "no damage: the crystal healed", "farthest_move_of_the_struck_atom_Å": 2.29, "most_kinetic_energy_of_another_atom_eV": 2.3, "fs": 303, "steps": 103, "drift_in_energy_as_percent_of_the_kick": 2.8}, {"kick_eV": 18.8, "outcome": "no damage: the crystal healed", "farthest_move_of_the_struck_atom_Å": 2.73, "most_kinetic_energy_of_another_atom_eV": 2.5, "fs": 498, "steps": 166, "drift_in_energy_as_percent_of_the_kick": 2.1}, {"kick_eV": 20.6, "outcome": "damage (empty sites: 1 O; atoms between sites or sharing one: 2 O)", "farthest_move_of_the_struck_atom_Å": 4.24, "most_kinetic_energy_of_another_atom_eV": 2.6, "stored_energy_eV": 7.69, "fs": 698, "steps": 220, "drift_in_energy_as_percent_of_the_kick": 2.7}], "course_of_the_weakest_damaging_kick_in_r²SCAN": {"kick_eV": 20.6, "columns": ["fs", "the struck atom's distance from its site, Å", "its kinetic energy, eV", "the cell's potential energy, eV"], "rows": [[2.85, 0.43, 16.4, 4.14], [4.31, 0.63, 13.0, 7.06], [5.87, 0.8, 11.14, 7.73], [8.56, 1.08, 10.31, 7.22], [12.52, 1.45, 7.83, 9.65], [19.36, 1.97, 4.78, 11.8], [28.12, 2.49, 2.45, 14.35], [42.73, 3.12, 1.62, 16.31], [62.25, 3.82, 0.71, 15.02], [95.42, 4.21, 0.02, 15.77], [140.02, 4.03, 0.07, 13.27], [208.62, 3.53, 0.23, 13.04], [311.79, 3.72, 0.09, 11.16], [468.94, 3.57, 0.1, 9.87]], "highest_potential_energy": {"eV": 16.36, "as_percent_of_the_kick": 79, "fs": 88.5, "the_struck_atom's_distance_from_its_site_Å": 4.19}, "most_kinetic_energy_of_another_atom": {"element": "Si", "eV": 2.63, "fs": 8.6}, "closest_approaches_Å": {"O–O": 1.33, "O–Si": 1.28, "Si–Si": 2.14}, "error_of_the_PAW_files_for_two_free_atoms_that_close_as_percent_of_the_kick": {"O–O": 0.2, "O–Si": 0.4}}, "what_it_leaves_in_r²SCAN": {"kick_eV": 20.6, "the_struck_atom_ends": "sharing a site of O with an atom of O, 3.6 Å from its start", "empty_sites": [{"element": "O", "from_the_struck_atom's_site_Å": 0.0}], "atoms_out_of_place": 2, "those_atoms": [{"atom": "the struck O (number 3)", "moved_Å": 3.59, "nearest_site": "O", "from_that_site_Å": 0.69, "from_the_nearest_empty_site_or_its_periodic_image_Å": 3.59, "shares_that_site_with_number": 133, "neighbours_Å": [["O", 1.47], ["Si", 1.66]]}, {"atom": "another O (number 133)", "moved_Å": 0.97, "nearest_site": "O", "from_that_site_Å": 0.97, "from_the_nearest_empty_site_or_its_periodic_image_Å": 4.01, "shares_that_site_with_number": 3, "neighbours_Å": [["O", 1.47], ["Si", 1.65]]}], "atoms_that_took_a_like_atom's_site": 0, "stored_energy_eV": 7.69, "stored_as_percent_of_the_kick": 37}, "energies_by_method": {"about": "Single points in VASP, without spin, on the r²SCAN structures from the kick of 20.6 eV, each less the perfect cell's energy in the same method. They show how far the methods agree on the energies behind the threshold, and aren't thresholds themselves.", "potential_energy_of_its_highest_frame": {"r²SCAN": {"eV": 16.36}, "PBEsol": {"eV": 15.2, "percent_over_r²SCAN": -7.1}, "RPBE": {"eV": 15.45, "percent_over_r²SCAN": -5.5}, "HSE06": {"eV": 16.53, "percent_over_r²SCAN": 1.1}, "with_other_settings": {"r²SCAN on four k-points": {"eV": 16.37, "percent_over_r²SCAN": 0.0}}, "the_methods_agree_on_its_sign": true}, "energy_stored_in_the_relaxed_damage": {"r²SCAN": {"eV": 7.69}, "PBEsol": {"eV": 7.55, "percent_over_r²SCAN": -1.7}, "RPBE": {"eV": 7.61, "percent_over_r²SCAN": -1.0}, "HSE06": {"eV": 8.08, "percent_over_r²SCAN": 5.1}, "with_other_settings": {"r²SCAN on four k-points": {"eV": 7.69, "percent_over_r²SCAN": 0.0}}, "the_methods_agree_on_its_sign": true}, "spin": "In r²SCAN, a start from parallel moments on the atoms around the damage finds no lower state with spin."}, "projectiles_from_r²SCAN's_threshold_for_any_damage": {"about": "The least energy with which each could hand a free atom of this element 19.7 eV, in one head-on collision. These aren't a real ion's thresholds: it loses energy on its way in and pushes on several atoms at once, but in a compound can hand on more by way of another element's atom.", "ions_eV": {"H": 88.3, "He": 30.8, "B": 20.5, "F": 19.8, "Ar": 24.1, "As": 34.0, "Xe": 50.9}, "electron_keV": 128.0}, "structures": {"about": "Lengths are in Å, positions are Cartesian, and atoms are counted from 0.", "primitive_cell": {"symbols": ["Si", "Si", "Si", "O", "O", "O", "O", "O", "O"], "cell": [[4.9076, 0.0, 0.0], [-2.4538, 4.2501, 0.0], [0.0, 0.0, 5.4025]], "positions": [[2.2936, 0.0, 3.6016], [3.7608, 1.9863, 1.8008], [1.307, 2.2638, 0.0], [-1.0976, 3.095, 2.9776], [0.3223, 1.752, 1.1768], [0.7753, 3.6532, 4.7784], [3.2291, 0.5969, 2.4248], [1.3562, 1.1551, 4.2256], [2.7761, 2.4981, 0.624]]}, "struck_atom_of_the_primitive_cell": 3, "supercell_in_primitive_vectors": [[-1, -3, 1], [3, 1, -1], [0, 2, 2]], "struck_atom_of_the_supercell": {"number": 3, "starts_at": [3.805, -5.407, 8.384]}, "supercell_after_the_kick_of_20.6_eV": {"symbols": ["Si", "Si", "Si", "O", "O", "O", "O", "O", "O", "Si", "Si", "Si", "O", "O", "O", "O", "O", "O", "Si", "Si", "Si", "O", "O", "O", "O", "O", "O", "Si", "Si", "Si", "O", "O", "O", "O", "O", "O", "Si", "Si", "Si", "O", "O", "O", "O", "O", "O", "Si", "Si", "Si", "O", "O", "O", "O", "O", "O", "Si", "Si", "Si", "O", "O", "O", "O", "O", "O", "Si", "Si", "Si", "O", "O", "O", "O", "O", "O", "Si", "Si", "Si", "O", "O", "O", "O", "O", "O", "Si", "Si", "Si", "O", "O", "O", "O", "O", "O", "Si", "Si", "Si", "O", "O", "O", "O", "O", "O", "Si", "Si", "Si", "O", "O", "O", "O", "O", "O", "Si", "Si", "Si", "O", "O", "O", "O", "O", "O", "Si", "Si", "Si", "O", "O", "O", "O", "O", "O", "Si", "Si", "Si", "O", "O", "O", "O", "O", "O", "Si", "Si", "Si", "O", "O", "O", "O", "O", "O", "Si", "Si", "Si", "O", "O", "O", "O", "O", "O", "Si", "Si", "Si", "O", "O", "O", "O", "O", "O", "Si", "Si", "Si", "O", "O", "O", "O", "O", "O", "Si", "Si", "Si", "O", "O", "O", "O", "O", "O"], "cell": [[2.4538, -12.7503, 5.4025], [12.269, 4.2501, -5.4025], [-4.9076, 8.5002, 10.8049]], "positions": [[7.23, -8.57, 9.06], [8.67, -6.54, 7.24], [6.18, -6.28, 5.45], [0.8, -6.93, 9.63], [5.17, -6.69, 6.65], [5.58, -4.99, 10.01], [8.16, -7.91, 7.91], [6.19, -7.48, 9.65], [7.67, -6.08, 6.05], [4.66, -4.41, 8.79], [6.25, -2.29, 7.18], [3.8, -2.03, 5.4], [1.27, -1.07, 8.29], [2.77, -2.44, 6.59], [3.21, -0.76, 10.09], [5.69, -3.69, 7.76], [3.69, -3.29, 9.5], [5.28, -1.79, 5.99], [4.76, -4.26, 14.37], [6.21, -2.34, 12.49], [3.73, -2.17, 10.68], [1.43, -1.2, 13.76], [2.76, -2.61, 11.91], [3.24, -0.59, 15.6], [5.71, -3.72, 13.18], [3.9, -3.06, 15.0], [5.22, -1.95, 11.27], [2.32, -0.14, 3.57], [3.78, 1.92, 1.81], [1.34, 2.29, 0.01], [-0.86, 3.23, 2.67], [0.32, 1.59, 1.05], [1.15, 3.43, 4.47], [3.17, 0.53, 2.36], [1.33, 0.89, 4.32], [2.76, 2.57, 0.73], [2.31, -0.04, 8.96], [3.84, 1.9, 7.21], [1.43, 2.12, 5.36], [-1.17, 3.16, 8.3], [0.38, 1.88, 6.57], [0.75, 3.67, 10.09], [3.31, 0.5, 7.81], [1.47, 1.18, 9.61], [2.9, 2.33, 5.97], [2.28, 0.0, 14.43], [3.72, 2.08, 12.63], [1.31, 2.3, 10.75], [-1.03, 3.06, 13.78], [0.29, 1.74, 11.88], [0.83, 3.63, 15.6], [3.17, 0.7, 13.27], [1.27, 1.08, 15.11], [2.73, 2.61, 11.47], [-0.2, 4.3, 8.93], [1.23, 6.31, 7.13], [-1.28, 6.81, 5.51], [-3.64, 7.41, 8.53], [-2.09, 6.27, 6.79], [-1.68, 7.95, 10.24], [0.68, 4.92, 7.74], [-1.11, 5.45, 9.6], [0.29, 6.86, 5.91], [-0.12, 4.22, 14.43], [1.32, 6.27, 12.63], [-1.15, 6.53, 10.81], [-3.52, 7.19, 13.79], [-2.14, 5.93, 11.94], [-1.54, 7.83, 15.48], [0.8, 4.89, 13.28], [-1.12, 5.3, 15.09], [0.32, 6.75, 11.45], [9.72, -4.22, 3.61], [11.14, -2.2, 1.82], [8.68, -2.02, -0.01], [6.29, -1.1, 2.99], [7.7, -2.47, 1.19], [8.15, -0.56, 4.84], [10.66, -3.62, 2.43], [8.84, -3.03, 4.26], [10.16, -1.78, 0.6], [9.67, -4.22, 8.99], [11.11, -2.17, 7.32], [8.72, -1.95, 5.44], [6.29, -1.19, 8.36], [7.73, -2.53, 6.58], [8.08, -0.58, 10.25], [10.65, -3.63, 7.83], [8.73, -3.03, 9.54], [10.16, -1.66, 6.11], [7.23, 0.04, 3.64], [8.7, 2.03, 1.83], [6.23, 2.26, 0.0], [3.94, 2.96, 3.03], [5.21, 1.66, 1.11], [5.7, 3.68, 4.88], [8.18, 0.64, 2.48], [6.32, 1.21, 4.27], [7.65, 2.55, 0.7], [7.16, -0.01, 9.04], [8.69, 2.04, 7.3], [6.27, 2.29, 5.48], [3.78, 3.04, 8.37], [5.34, 1.71, 6.67], [5.72, 3.63, 10.09], [8.13, 0.66, 7.93], [6.14, 1.07, 9.67], [7.73, 2.58, 6.11], [7.14, -0.02, 14.34], [8.71, 1.98, 12.49], [6.17, 2.25, 10.79], [3.79, 3.19, 13.8], [5.18, 1.84, 12.0], [5.74, 3.59, 15.55], [8.12, 0.7, 13.27], [6.14, 1.05, 15.01], [7.67, 2.45, 11.35], [4.72, 4.21, 8.96], [6.15, 6.2, 7.14], [3.7, 6.45, 5.35], [1.29, 7.4, 8.34], [2.71, 6.03, 6.55], [3.24, 7.85, 10.12], [5.6, 4.81, 7.74], [3.79, 5.34, 9.64], [5.17, 6.73, 5.96], [14.75, -4.33, 3.61], [16.08, -1.9, 1.98], [13.64, -1.86, 0.07], [11.13, -1.06, 2.98], [12.62, -2.39, 1.21], [12.92, -0.3, 4.89], [15.44, -3.13, 2.8], [13.74, -3.84, 4.83], [15.05, -1.5, 0.77], [12.01, 0.15, 3.61], [13.54, 2.03, 1.75], [11.09, 2.22, -0.08], [8.8, 3.15, 2.98], [10.13, 1.74, 1.13], [10.54, 3.76, 4.91], [13.0, 0.67, 2.44], [11.05, 1.32, 4.18], [12.58, 2.46, 0.52], [12.13, 0.03, 9.03], [13.59, 1.94, 7.18], [11.08, 2.33, 5.45], [8.75, 3.15, 8.47], [10.14, 1.77, 6.65], [10.61, 3.71, 10.29], [13.07, 0.54, 7.81], [11.29, 1.3, 9.56], [12.57, 2.51, 6.04], [9.71, 4.31, 3.63], [11.16, 6.24, 1.78], [8.65, 6.42, -0.02], [6.28, 7.37, 2.97], [7.68, 5.98, 1.19], [8.1, 7.96, 4.81], [10.74, 4.86, 2.51], [8.74, 5.5, 4.16], [10.15, 6.54, 0.55], [9.71, 4.3, 9.08], [11.13, 6.22, 7.19], [8.64, 6.54, 5.4], [6.24, 7.27, 8.36], [7.62, 5.95, 6.51], [8.14, 7.96, 10.15], [10.64, 4.82, 7.85], [8.85, 5.51, 9.71], [10.07, 6.77, 6.09], [7.17, 8.45, 8.95], [8.66, 10.39, 7.16], [6.21, 10.76, 5.38], [3.79, 11.6, 8.19], [5.24, 10.15, 6.52], [5.63, 12.08, 10.08], [8.1, 8.99, 7.73], [6.21, 9.6, 9.55], [7.67, 10.99, 6.03]]}}, "run_times": ["r²SCAN relaxation of the crystal's own cell in VASP (9 atoms): 445 s on 16 vCPUs (AMD EPYC).", "r²SCAN relaxation in VASP (180 atoms): 1,150 s on 32 vCPUs (AMD EPYC).", "a leg of a r²SCAN trajectory in VASP, 16 runs (180 atoms): 728 to 3,744 s each on 32 vCPUs (AMD EPYC, Intel Xeon).", "r²SCAN relaxation after a trajectory, in VASP (180 atoms): 762 s on 32 vCPUs (Intel Xeon).", "single points in VASP (r²SCAN, PBEsol, RPBE), 3 runs (180 atoms): 271 to 294 s each on 32 vCPUs (AMD EPYC).", "single point in VASP (r²SCAN), 4 runs (180 atoms): 278 to 905 s each on 32 vCPUs (AMD EPYC, Intel Xeon).", "single points in VASP (r²SCAN, HSE06), 3 runs (180 atoms): 1,022 to 1,849 s each on 32 vCPUs (AMD EPYC, Intel Xeon).", "r²SCAN single point in VASP, with Bader's charges by critic2 (180 atoms): 228 s on 32 vCPUs (Intel Xeon)."]}